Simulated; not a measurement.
{"formula": "C14H18Br2I2N2", "space_group": "P-1", "property": "orbital make-up of the electronic states", "method": {"name": "r²SCAN+rVV10, with Löwdin's projections of the states", "program": "our DFT code", "known_error": "In our tests on 61 crystals, our DFT code and VASP agreed within 0.05 eV on a centre and 1 point on a share nine times in ten, but another choice of orbitals often changes a share by 10 to 60% of itself, and typically moves a centre by 0.1 eV, or by 0.3 for an early metal's d and 0.7 for a metal's p."}, "notes": ["Our DFT code projects the states on free atoms' orbitals, made orthogonal by Löwdin's method, and our own script averages over energy, so counts and shares are approximate.", "A shell's centre is the mean energy of the middle 80% of its filled states, over all its element's atoms, and its marks are the means around their 10% and 90% points. Its count includes its share of the bonds, so a formally empty shell has one too.", "Energies are from the valence-band top, and states are counted down to −12 eV. A shell may have gaps between its marks, so its centre is a mean and needn't be a level. Weight in a distant band can pull a mark far out, and the centre too.", "The shares of the highest filled and the lowest empty state are means over any states that are degenerate with them. Those within 0.3 eV can differ, since a flatter band nearby can outweigh that state.", "The rest of the states lies in shells that aren't named, such as most elements' outer s, or in no orbital, as between the atoms.", "These states are calculated without spin–orbit coupling, which would split Br 4p and I 5p.", "The remaining notes are on the crystal's structure and ground state.", "In a crystal of molecules, the gap in r²SCAN+rVV10 was typically 35 to 45% narrower than by G₀W₀ in our tests.", "With spin–orbit coupling a gap in r²SCAN+rVV10 is usually too narrow, so it needn't be nearer the real one than the gap without."], "caution": "Some of these results are doubtful; see the notes after them.", "structure": {"cell": {"a": 7.444, "b": 8.185, "c": 8.649, "alpha": 99.4, "beta": 102.04, "gamma": 114.75}, "sites": [["C", "2i", 0.1278, 0.7127, 0.1642], ["C", "2i", 0.1781, 0.3334, 0.3461], ["C", "2i", 0.1703, 0.8715, 0.3028], ["C", "2i", 0.1978, 0.1717, 0.3896], ["C", "2i", 0.238, 0.8732, 0.4657], ["C", "2i", 0.2692, 0.1784, 0.5535], ["C", "2i", 0.2869, 0.0272, 0.5924], ["H", "2i", 0.035, 0.3576, 0.9122], ["H", "2i", 0.017, 0.2944, 0.2809], ["H", "2i", 0.162, 0.6105, 0.212], ["H", "2i", 0.2227, 0.7622, 0.0842], ["H", "2i", 0.2325, 0.4462, 0.4583], ["H", "2i", 0.2708, 0.3837, 0.265], ["H", "2i", 0.2546, 0.7543, 0.4914], ["H", "2i", 0.3079, 0.3025, 0.6482], ["H", "2i", 0.3399, 0.03, 0.7202], ["N", "2i", 0.1473, 0.0184, 0.2686], ["I", "1a", 0, 0, 0], ["I", "1e", 0.5, 0.5, 0], ["Br", "2i", 0.3702, 0.6833, 0.8054]], "relaxed_in": "r²SCAN+rVV10", "starting_structure": "a measured one from the Crystallography Open Database"}, "values": {"filled_shells": {"C 2p": {"electrons_per_atom": 2.8, "centre_eV": -4.81, "lower_mark_eV": -8.5, "upper_mark_eV": -1.5}, "H 1s": {"electrons_per_atom": 0.7, "centre_eV": -5.09, "lower_mark_eV": -8.9, "upper_mark_eV": -3.2}, "N 2p": {"electrons_per_atom": 3.5, "centre_eV": -5.04, "lower_mark_eV": -10.4, "upper_mark_eV": -1.6}, "I 5p": {"electrons_per_atom": 4.7, "centre_eV": -1.4, "lower_mark_eV": -4.4, "upper_mark_eV": -0.1}, "Br 4p": {"electrons_per_atom": 5.4, "centre_eV": -1.17, "lower_mark_eV": -3.2, "upper_mark_eV": -0.2}}, "shares_within_0.3_eV_of_the_valence_band_top_percent": {"I 5p": 49, "Br 4p": 46, "C 2p": 3, "the rest": 1}, "shares_within_0.3_eV_of_the_conduction_band_bottom_percent": {"I 5p": 49, "Br 4p": 42, "C 2p": 2, "H 1s": 1, "the rest": 6}, "shares_of_the_highest_filled_state_percent": {"I 5p": 64, "Br 4p": 30, "C 2p": 3, "N 2p": 2, "the rest": 1}, "shares_of_the_lowest_empty_state_percent": {"I 5p": 48, "Br 4p": 41, "C 2p": 3, "H 1s": 2, "N 2p": 1, "the rest": 6}}, "ground_state": {"method": "r²SCAN+rVV10", "program": "our DFT code", "energy_above_hull_meV_per_atom": 171, "magnetic_order": "none"}, "notes_on_the_results": {"notes": ["What a shell has below the lowest energy that is counted, as in the 2s bands of N, O and F, is left out, so its count can be short. That limit may run through a band here, so the marks and centres of N 2p may depend on it."]}, "run_times": {"this_property": ["Our DFT code, r²SCAN+rVV10 single point with density of states (38 atoms, 48 k-points, 504-point k-mesh for the density of states): 91 s on 16 vCPUs (AMD EPYC)."]}}